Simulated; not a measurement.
{"formula": "CsCoIO6", "space_group": "P312", "property": "orbital make-up of the electronic states", "method": {"name": "r²SCAN, with Löwdin's projections of the states", "program": "our DFT code", "known_error": "In our tests on 61 crystals, our DFT code and VASP agreed within 0.05 eV on a centre and 1 point on a share nine times in ten, but another choice of orbitals often changes a share by 10 to 60% of itself, and typically moves a centre by 0.1 eV, or by 0.3 for an early metal's d and 0.7 for a metal's p."}, "notes": ["Our DFT code projects the states on free atoms' orbitals, made orthogonal by Löwdin's method, and our own script averages over energy, so counts and shares are approximate.", "A shell's centre is the mean energy of the middle 80% of its filled states, over all its element's atoms, and its marks are the means around their 10% and 90% points. Its count includes its share of the bonds, so a formally empty shell has one too.", "What a shell has below the lowest energy that is counted, as in the 2s bands of N, O and F, is left out, so its count can be short.", "Energies are from the valence-band top, and states are counted down to −12 eV, or −17 for Cs 5p. A shell may have gaps between its marks, so its centre is a mean and needn't be a level. Weight in a distant band can pull a mark far out, and the centre too.", "The shares of the highest filled and the lowest empty state are means over any states that are degenerate with them. Those within 0.3 eV can differ, since a flatter band nearby can outweigh that state.", "The rest of the states lies in shells that aren't named, such as most elements' outer s, or in no orbital, as between the atoms. Most metals' empty p shells aren't projected on, so their neighbours' counts and shares take in part of that weight.", "The empty d shell of Cs isn't projected on, so the other atoms' shares take in part of that weight.", "These states are calculated without spin–orbit coupling, which would split Cs 5p and I 5p.", "The remaining notes are on the crystal's structure and ground state.", "r²SCAN can choose the wrong magnetic order, or give one to a crystal that really has none."], "caution": "The crystal's structure or ground state is in some doubt; see the notes after the results.", "structure": {"cell": {"a": 4.987, "c": 6.87}, "sites": [["Cs", "1a", 0, 0, 0], ["Co", "1d", "1/3", "2/3", 0.5], ["I", "1f", "2/3", "1/3", 0.5], ["O", "6l", 0.0036, 0.3844, 0.655]], "relaxed_in": "r²SCAN", "starting_structure": "a calculated one from the Open Quantum Materials Database"}, "values": {"filled_shells": {"Cs 5p": {"electrons_per_atom": 6.0, "centre_eV": -6.14, "lower_mark_eV": -6.7, "upper_mark_eV": -5.0}, "Co 3d": {"electrons_per_atom": 7.0, "centre_eV": -2.57, "lower_mark_eV": -5.4, "upper_mark_eV": -0.2}, "I 5p": {"electrons_per_atom": 1.5, "centre_eV": -6.49, "lower_mark_eV": -7.0, "upper_mark_eV": -3.7}, "O 2p": {"electrons_per_atom": 4.9, "centre_eV": -2.95, "lower_mark_eV": -6.4, "upper_mark_eV": -1.0}}, "shares_within_0.3_eV_of_the_valence_band_top_percent": {"Co 3d": 53, "O 2p": 45, "I 5p": 1, "the rest": 2}, "shares_within_0.3_eV_of_the_conduction_band_bottom_percent": {"Co 3d": 67, "O 2p": 31, "I 5p": 1, "the rest": 2}, "shares_of_the_highest_filled_state_percent": {"O 2p": 49, "Co 3d": 48, "I 5p": 1, "the rest": 2}, "shares_of_the_lowest_empty_state_percent": {"Co 3d": 69, "O 2p": 29, "I 5p": 1, "the rest": 2}}, "ground_state": {"method": "r²SCAN", "program": "our DFT code", "energy_above_hull_meV_per_atom": 31, "magnetic_order": "antiferromagnetic"}, "notes_on_the_results": {"notes": ["The highest energy at which Cs 5p holds most of the states is −5.81 eV, with no empty range between that and the next filled states.", "The remaining notes are on the crystal's structure and ground state.", "In its magnetic order, a distortion strains the crystal by up to 0.6% and shifts atoms by up to 0.06 Å, which is averaged out in the structure that is given.", "Without a U, the gap in r²SCAN of a compound with moments on an open d shell can be several times too narrow."]}, "run_times": {"this_property": ["Our DFT code, r²SCAN single point with density of states (36 atoms, 4×4×4 k-mesh, 384-point k-mesh for the density of states, spin-polarised): 17 min on 16 vCPUs (Intel Xeon)."]}}